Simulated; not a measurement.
{"formula": "YPdSi2", "space_group": "Pnma", "property": "electric field gradients and quadrupole couplings", "method": {"name": "r²SCAN", "program": "our DFT code", "known_error": "In our tests on 74 crystals, 83 quadrupole couplings of various elements lay typically 10% from the measured ones, and within 25% four times in five, though small ones can be far off."}, "notes": ["The gradients are for atoms at rest. Vzz is the tensor's principal value of largest size. A coupling is the size of eQVzz/h, for the isotope's tabulated quadrupole moment Q (Stone, IAEA, INDC(NDS)-0833, 2021). A site's number counts its element's sites in the structure's order.", "The gradient at Pd is what is left of large parts that cancel. In our repeats of gradients over 0.3 × 10²¹ V/m² that passed our other checks, our DFT code's and VASP's sizes differed by over a quarter at 3 of 36 sites of Pd and 12 of 55 of Pt."], "caution": "Some of these results are doubtful; see the notes after them.", "structure": {"cell": {"a": 7.206, "b": 3.913, "c": 10.024}, "sites": [["Y", "4c", 0.1372, 0.25, 0.1302], ["Pd", "4c", 0.0013, 0.25, 0.6176], ["Si", "4c", 0.1647, 0.25, 0.823], ["Si", "4c", 0.2186, 0.25, 0.4311]], "relaxed_in": "r²SCAN", "starting_structure": "a guess, made by putting other elements into another crystal's structure, and relaxing or resizing it with learned potentials"}, "values": {"sites": {"Y": {"Vzz_1e21_V_per_m2": 2.15, "asymmetry": 0.09}, "Pd": {"Vzz_1e21_V_per_m2": 2.3, "asymmetry": 0.19, "Vzz_axis": "along b", "isotope": "105Pd", "quadrupole_coupling_size_MHz": 36.8, "highest_NQR_line_MHz": 11.0}, "Si1": {"Vzz_1e21_V_per_m2": 1.26, "asymmetry": 0.74}, "Si2": {"Vzz_1e21_V_per_m2": -1.5, "asymmetry": 0.97}}}, "ground_state": {"method": "r²SCAN", "program": "our DFT code", "energy_above_hull_meV_per_atom": 0, "magnetic_order": "none"}, "notes_on_the_results": {"notes": ["By Löwdin's projections, Pd's d orbitals hold 9.27 electrons, and dxy + dx²−y² − (dxz + dyz)/2 − dz² is −0.10, with z along the axis of Vzz. These counts move charge from anions to cations, so they compare only between sites with like neighbours, and to about 0.03 electron. A positive imbalance makes Vzz more positive, but uneven p orbitals, which aren't counted, often outweigh it.", "At Y, Si1 and Si2, a coarser mesh of k-points may change the gradient by up to a quarter, or by 0.04 × 10²¹ V/m² where it is small.", "Where the asymmetry is near 1, Vzz's sign and axis say little."]}, "run_times": {"this_property": ["Our DFT code, r²SCAN single point with electric field gradients, 2 runs (16 atoms): 8 s (336 k-points) and 16 s (700 k-points) on 16 vCPUs (AMD EPYC).", "Our DFT code, r²SCAN single point (16 atoms, 336 k-points): 14 s on 16 vCPUs (AMD EPYC).", "Together these used 10 vCPU-minutes."]}}